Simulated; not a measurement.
{"material": "amorphous Sn₇₅Zn₁₈Ga₇ oxide", "family": "amorphous oxide semiconductors", "design": {"base": "Sn", "second": "Ga", "second_percent": 7, "third": "Zn", "third_percent": 18, "fourth": null, "fourth_percent": 0}, "nominal_atomic_percent": {"Ga": 2.51, "O": 64.09, "Sn": 26.93, "Zn": 6.46}, "method": "One cell of this glass, which learned potentials quenched from the melt and DFT then relaxed. One cell's values scatter about the glass's. Springs kept the hot anions from pairing. So fast a quench leaves more disorder than a real glass has, and the composition may really crystallise or unmix. VASP then calculated the cells in r²SCAN+rVV10 at one k-point, without spin. A cell counts as relaxed if no force is over 0.15 eV/Å. A learned potential proposes how the ions follow a strain or a field, and directions in which it slides are pinned. That can leave one cell's modulus a fifth too high. The moduli are Voigt's averages, an upper bound. Neighbours are counted within 1.32 times the cation's usual distance to its three nearest anions, and their means are over the cations. The mean bond length averages each kind of bond's median. The formation energy is from the elements' crystals and molecules, whose runs had their own cutoff and k-meshes, with no correction. The electrons' responses are plain r²SCAN's. ε∞ is from our DFT code, by perturbation theory on a 3×3×3 mesh, with the cells as VASP had relaxed them. The ions' part of κ is VASP's, with Born charges from a finite field at one k-point. The spectrum is VASP's, of independent electrons on a 3×3×3 mesh, with the empty bands raised by HSE06's shift. Tauc's line is fitted where α is 30,000 to 200,000 per cm, and no gap is given where it ends well below the cells' lowest transitions. The index is at 633 nm, from our DFT code's ε∞, with that spectrum's dispersion.", "check_against_measurements": {"summary": "Against measurements on dense films and bulk glasses of oxides and oxynitrides, this method's mean error, and its root-mean-square error in a change, were: density 1% low and 5% (45 cases); Young's modulus 18% low and 21% (29 cases); index 1% high and 3% (34 cases); dielectric constant κ 3% low and 37% (76 cases); Tauc gap 13% low and 23% (31 cases, and 1 with no value). Over amorphous materials of all sorts, they were 1% high and 2% for 50 bond lengths, and 1% high and 13% for 53 coordination numbers. No formation energy or thermal conductivity was compared. Those cases had ε∞ from VASP's finite field at one k-point, so the index and κ with our DFT code's ε∞ haven't been compared with measurements.", "properties": {"density": {"bar": "met", "least_change_taken_as_resolved": "12%"}, "Young's modulus": {"bar": "missed, with an error in a change of 21% (23% among films), against a bar of 11% and 64% for predicting no change", "least_change_taken_as_resolved": "26%"}, "refractive index": {"bar": "missed, with an error in a change of 4.1% among films, against a bar of 3.5% and 19% for predicting no change", "least_change_taken_as_resolved": "7%"}, "dielectric constant κ": {"bar": "missed, with an error in a change of 37% (45% among films), against a bar of 15% and 90% for predicting no change", "least_change_taken_as_resolved": "57%"}, "mean bond length": {"bar": "missed, with an error in a change of 2.7% among films, against a bar of 2% and 22% for predicting no change", "least_change_taken_as_resolved": "4%"}, "mean coordination number": {"bar": "missed, with an error in a change of 13% (15% among films), against a bar of 10% and 69% for predicting no change", "least_change_taken_as_resolved": "17%"}}}, "atoms_in_the_cell": {"Ga": 2, "O": 64, "Sn": 27, "Zn": 7}, "density_g_per_cm3": 6.294, "youngs_modulus_gpa": 121.157, "mean_coordination": 5.5, "mean_bond_length_angstrom": 2.049, "formation_energy_ev_per_atom": -1.706, "static_dielectric_constant": 14.279, "refractive_index": 2.154, "bulk_modulus_gpa": 106.3, "shear_modulus_gpa": 46.242, "electronic_dielectric_constant": 4.335, "hse06_gap_between_levels_at_gamma_ev": 2.015, "failures": [], "structure_from_the_learned_potential": {"cubic_cell_side_angstrom": 10.872, "positions_angstrom": {"Ga": [[4.698, 5.504, 0.789], [0.698, 3.237, 7.591]], "O": [[2.974, 2.629, 5.549], [0.002, 9.489, 2.317], [1.268, 0.2, 4.303], [10.264, 1.392, 2.282], [0.916, 0.164, 0.382], [3.654, 10.389, 5.402], [2.052, 5.71, 3.23], [6.323, 0.743, 5.582], [8.448, 0.682, 0.08], [8.669, 4.265, 5.49], [1.594, 8.44, 10.812], [1.351, 9.598, 7.076], [4.839, 5.426, 7.884], [3.47, 2.052, 10.646], [2.278, 8.607, 3.485], [5.973, 3.537, 5.794], [7.45, 9.303, 6.107], [1.456, 6.545, 8.789], [7.513, 6.564, 6.71], [8.205, 2.952, 7.697], [3.307, 0.269, 2.259], [3.678, 8.041, 8.572], [4.564, 10.064, 10.434], [7.093, 5.321, 3.477], [1.009, 3.358, 0.425], [9.661, 4.63, 2.095], [4.777, 2.531, 8.002], [5.705, 1.168, 0.997], [2.961, 5.877, 0.194], [5.816, 10.459, 3.387], [0.316, 1.889, 6.468], [7.686, 6.435, 1.066], [4.704, 8.262, 6.446], [2.025, 3.486, 8.882], [5.332, 8.007, 4.092], [8.129, 5.7, 9.275], [10.213, 7.647, 7.68], [9.48, 8.811, 10.594], [2.242, 2.734, 2.84], [10.495, 4.785, 7.664], [1.941, 4.628, 6.481], [5.112, 3.902, 1.578], [2.711, 0.492, 8.724], [7.29, 2.631, 3.009], [4.135, 4.996, 4.728], [6.668, 8.736, 1.374], [9.144, 0.034, 8.107], [9.023, 1.09, 4.916], [8.435, 7.401, 3.858], [4.84, 6.371, 2.385], [2.237, 7.276, 5.722], [5.05, 10.506, 7.687], [0.125, 3.796, 4.165], [8.371, 3.21, 10.72], [5.295, 6.77, 10.431], [8.522, 10.471, 2.731], [6.844, 8.413, 8.834], [10.282, 6.495, 5.326], [6.768, 1.03, 8.903], [10.73, 2.118, 9.117], [10.237, 9.416, 5.329], [3.739, 8.635, 1.471], [4.674, 2.145, 3.558], [10.64, 5.954, 10.663]], "Sn": [[7.32, 0.85, 3.868], [5.233, 10.103, 1.47], [5.789, 3.881, 3.826], [4.034, 2.203, 1.644], [4.725, 0.903, 9.25], [5.589, 9.675, 5.341], [9.141, 5.421, 3.939], [0.238, 3.137, 2.248], [9.773, 10.439, 0.916], [1.49, 4.975, 10.124], [3.469, 7.004, 3.894], [1.928, 9.596, 1.741], [3.05, 1.048, 4.305], [6.687, 7.228, 2.753], [8.816, 5.102, 0.183], [8.45, 4.928, 7.455], [2.154, 4.186, 4.456], [10.24, 10.804, 3.833], [3.267, 9.682, 7.435], [8.892, 7.962, 5.882], [10.86, 7.779, 9.639], [0.838, 6.357, 6.83], [5.625, 7.204, 7.863], [1.588, 1.621, 9.999], [4.206, 3.96, 6.738], [8.724, 1.685, 9.202], [3.583, 7.923, 10.482]], "Zn": [[6.496, 2.03, 7.031], [7.418, 2.106, 1.104], [1.356, 8.988, 5.157], [7.207, 7.789, 10.575], [7.332, 10.105, 8.017], [9.756, 2.718, 5.53], [10.748, 0.022, 7.059]]}}, "structure_relaxed_by_dft": {"cubic_cell_side_angstrom": 10.839, "positions_angstrom": {"Ga": [[4.724, 5.474, 0.749], [0.703, 3.234, 7.546]], "O": [[2.96, 2.62, 5.541], [10.833, 9.443, 2.319], [1.26, 0.208, 4.292], [10.224, 1.381, 2.284], [0.902, 0.159, 0.374], [3.623, 10.342, 5.397], [2.024, 5.703, 3.199], [6.267, 0.745, 5.577], [8.415, 0.678, 0.095], [8.633, 4.253, 5.455], [1.574, 8.413, 10.774], [1.33, 9.512, 7.102], [4.794, 5.4, 7.879], [3.453, 2.035, 10.616], [2.269, 8.583, 3.46], [5.957, 3.55, 5.796], [7.442, 9.299, 6.054], [1.459, 6.535, 8.754], [7.477, 6.547, 6.675], [8.193, 2.932, 7.664], [3.288, 0.269, 2.252], [3.664, 8.016, 8.558], [4.528, 10.037, 10.406], [7.083, 5.31, 3.465], [1.005, 3.355, 0.419], [9.635, 4.619, 2.074], [4.756, 2.527, 7.998], [5.692, 1.163, 1.002], [2.963, 5.845, 0.185], [5.772, 10.427, 3.386], [0.328, 1.863, 6.44], [7.653, 6.417, 1.054], [4.701, 8.216, 6.44], [2.035, 3.486, 8.846], [5.318, 7.975, 4.077], [8.085, 5.675, 9.233], [10.156, 7.621, 7.648], [9.42, 8.763, 10.574], [2.242, 2.735, 2.821], [10.458, 4.781, 7.634], [1.928, 4.614, 6.453], [5.134, 3.876, 1.554], [2.692, 0.489, 8.678], [7.284, 2.628, 3.021], [4.12, 4.982, 4.69], [6.661, 8.728, 1.368], [9.131, 0.013, 8.11], [8.981, 1.072, 4.925], [8.425, 7.392, 3.834], [4.827, 6.346, 2.354], [2.257, 7.254, 5.699], [5.043, 10.46, 7.672], [0.12, 3.786, 4.15], [8.355, 3.199, 10.686], [5.304, 6.759, 10.359], [8.479, 10.425, 2.739], [6.854, 8.395, 8.797], [10.265, 6.474, 5.297], [6.746, 1.03, 8.896], [10.689, 2.13, 9.088], [10.217, 9.382, 5.323], [3.727, 8.6, 1.472], [4.67, 2.139, 3.555], [10.597, 5.949, 10.614]], "Sn": [[7.281, 0.844, 3.873], [5.21, 10.072, 1.469], [5.778, 3.881, 3.825], [4.029, 2.199, 1.64], [4.709, 0.898, 9.228], [5.564, 9.633, 5.333], [9.13, 5.408, 3.916], [0.234, 3.124, 2.235], [9.722, 10.394, 0.935], [1.477, 4.967, 10.083], [3.459, 6.983, 3.862], [1.914, 9.572, 1.726], [3.046, 1.044, 4.297], [6.671, 7.209, 2.737], [8.783, 5.092, 0.172], [8.415, 4.911, 7.417], [2.145, 4.18, 4.428], [10.198, 10.764, 3.834], [3.255, 9.641, 7.419], [8.862, 7.936, 5.858], [10.818, 7.773, 9.588], [0.845, 6.354, 6.8], [5.605, 7.169, 7.885], [1.577, 1.614, 9.957], [4.176, 3.942, 6.728], [8.696, 1.677, 9.183], [3.565, 7.878, 10.461]], "Zn": [[6.479, 2.027, 7.021], [7.403, 2.112, 1.116], [1.368, 8.974, 5.136], [7.262, 7.822, 10.542], [7.309, 10.08, 7.978], [9.71, 2.7, 5.532], [10.719, 0.004, 7.039]]}}, "run_times": ["r²SCAN response to a field in our DFT code, 4 runs (98 to 100 atoms): 27 to 30 s each on one H100."]}